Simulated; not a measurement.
{"formula": "Cs2Mo7O22", "space_group": "C2/c", "property": "electric field gradients and quadrupole couplings", "method": {"name": "r²SCAN", "program": "dft", "known_error": "In our tests on 74 crystals, 83 quadrupole couplings of various elements lay typically 10% from the measured ones, and within 25% four times in five, though small ones can be far off."}, "notes": ["The gradients are for atoms at rest. Vzz is the tensor's principal value of largest size. A coupling is the size of eQVzz/h, for the isotope's tabulated quadrupole moment Q (Stone, IAEA, INDC(NDS)-0833, 2021). A site's number counts its element's sites in the structure's order.", "The remaining notes are on the crystal's structure and ground state.", "In a wide-gap oxide of Ti, V, Nb, Ta, Mo or W, the gap in r²SCAN is typically 0 to 15% below the measured edge of absorption, by our tests."], "caution": "Some of these results are doubtful; see the notes after them.", "values": {"sites": {"Cs": {"Vzz_1e21_V_per_m2": 3.12, "asymmetry": 0.29, "isotope": "133Cs", "quadrupole_coupling_size_MHz": 0.259, "highest_NQR_line_MHz": 0.055}, "Mo1": {"Vzz_1e21_V_per_m2": 8.02, "asymmetry": 0.72, "isotope": "95Mo", "quadrupole_coupling_size_MHz": 4.26, "highest_NQR_line_MHz": 1.18}, "Mo2": {"Vzz_1e21_V_per_m2": 7.78, "asymmetry": 0.71, "isotope": "95Mo", "quadrupole_coupling_size_MHz": 4.14, "highest_NQR_line_MHz": 1.15}, "Mo3": {"Vzz_1e21_V_per_m2": -10.6, "asymmetry": 0.67, "isotope": "95Mo", "quadrupole_coupling_size_MHz": 5.63, "highest_NQR_line_MHz": 1.57}, "Mo4": {"Vzz_1e21_V_per_m2": 6.93, "asymmetry": 0.35, "isotope": "95Mo", "quadrupole_coupling_size_MHz": 3.69, "highest_NQR_line_MHz": 1.08}, "O1": {"Vzz_1e21_V_per_m2": 4.99, "asymmetry": 0.65, "Vzz_axis": "at 24° to its shortest bond (to Mo)", "isotope": "17O", "quadrupole_coupling_size_MHz": 3.09, "highest_NQR_line_MHz": 0.866}, "O2": {"Vzz_1e21_V_per_m2": 4.53, "asymmetry": 0.48, "Vzz_axis": "at 90° to its shortest bond (to Mo)", "isotope": "17O", "quadrupole_coupling_size_MHz": 2.8, "highest_NQR_line_MHz": 0.807}, "O3": {"Vzz_1e21_V_per_m2": 5.58, "asymmetry": 0.33, "Vzz_axis": "at 85° to its shortest bond (to Mo)", "isotope": "17O", "quadrupole_coupling_size_MHz": 3.46, "highest_NQR_line_MHz": 1.02}, "O4": {"Vzz_1e21_V_per_m2": 4.37, "asymmetry": 0.78, "Vzz_axis": "at 13° to its shortest bond (to Mo)", "isotope": "17O", "quadrupole_coupling_size_MHz": 2.71, "highest_NQR_line_MHz": 0.743}, "O5": {"Vzz_1e21_V_per_m2": -2.41, "asymmetry": 0.05, "Vzz_axis": "at 85° to its shortest bond (to Mo)", "isotope": "17O", "quadrupole_coupling_size_MHz": 1.49, "highest_NQR_line_MHz": 0.447}, "O6": {"Vzz_1e21_V_per_m2": -2.95, "asymmetry": 1.0, "isotope": "17O", "quadrupole_coupling_size_MHz": 1.83, "highest_NQR_line_MHz": 0.484}, "O7": {"Vzz_1e21_V_per_m2": 6.49, "asymmetry": 0.62, "Vzz_axis": "at 18° to its shortest bond (to Mo)", "isotope": "17O", "quadrupole_coupling_size_MHz": 4.02, "highest_NQR_line_MHz": 1.13}, "O8": {"Vzz_1e21_V_per_m2": 2.81, "asymmetry": 0.17, "Vzz_axis": "at 86° to its shortest bond (to Mo)", "isotope": "17O", "quadrupole_coupling_size_MHz": 1.74, "highest_NQR_line_MHz": 0.519}, "O9": {"Vzz_1e21_V_per_m2": 4.36, "asymmetry": 0.18, "Vzz_axis": "at 89° to its shortest bond (to Mo)", "isotope": "17O", "quadrupole_coupling_size_MHz": 2.7, "highest_NQR_line_MHz": 0.805}, "O10": {"Vzz_1e21_V_per_m2": 6.36, "asymmetry": 0.66, "Vzz_axis": "at 20° to its shortest bond (to Mo)", "isotope": "17O", "quadrupole_coupling_size_MHz": 3.94, "highest_NQR_line_MHz": 1.1}, "O11": {"Vzz_1e21_V_per_m2": -3.49, "asymmetry": 0.25, "Vzz_axis": "at 90° to its shortest bond (to Mo)", "isotope": "17O", "quadrupole_coupling_size_MHz": 2.16, "highest_NQR_line_MHz": 0.641}}}, "structure": {"cell": {"a": 22.063, "b": 5.505, "c": 19.591, "beta": 124.51}, "sites": [["Cs", "8f", 0.1507, 0.1629, 0.1742], ["Mo", "4e", 0, 0.1237, 0.25], ["Mo", "8f", 0.0387, 0.2441, 0.9056], ["Mo", "8f", 0.1627, 0.357, 0.8618], ["Mo", "8f", 0.1906, 0.3142, 0.5268], ["O", "8f", 0.0153, 0.0194, 0.1677], ["O", "8f", 0.0216, 0.4751, 0.6423], ["O", "8f", 0.0374, 0.1938, 0.9904], ["O", "8f", 0.0759, 0.198, 0.8204], ["O", "8f", 0.0754, 0.3129, 0.3035], ["O", "8f", 0.1303, 0.0811, 0.4742], ["O", "8f", 0.1329, 0.4208, 0.9563], ["O", "8f", 0.1733, 0.394, 0.7827], ["O", "8f", 0.1913, 0.3439, 0.6141], ["O", "8f", 0.219, 0.3608, 0.4325], ["O", "8f", 0.226, 0.1301, 0.9194]], "relaxed_in": "r²SCAN", "starting_structure": "a measured one from the Crystallography Open Database"}, "ground_state": {"method": "r²SCAN", "program": "dft", "energy_above_hull_meV_per_atom": 4, "magnetic_order": "none"}, "notes_on_the_results": {"notes": ["By Löwdin's projections, O10's p orbital along the axis of Vzz holds 1.54 electrons, and the two across it 1.71 each on average; O3's p orbital along the axis of Vzz holds 1.46 electrons, and the two across it 1.57 each on average; O7's p orbital along the axis of Vzz holds 1.53 electrons, and the two across it 1.71 each on average. These counts move charge from anions to cations, so they compare only between sites with like neighbours, and to about 0.03 electron. In our tests an imbalance of under 0.2 electron followed the gradient poorly.", "Where the asymmetry is near 1, Vzz's sign and axis say little."]}, "run_times": {"this_property": ["r²SCAN single point with electric field gradients (62 atoms, 48 k-points): 58 s on 16 vCPUs (Intel Xeon).", "r²SCAN single point (62 atoms, 48 k-points): 75 s on 16 vCPUs (Intel Xeon).", "Together these used 35 vCPU-minutes."]}}